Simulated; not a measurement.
{"case": "H as an interstitial at the interface of SiO₂ on Si(001), rough model", "method": "The results below are calculated by density functional theory, and not measured. Each follows the name of its functional. The learned potential PET-MAD relaxed 326 starting structures. From its lowest, the roomiest holes and displacements of the best, r²SCAN in our DFT code (PAW, 500 eV, Gaussian smearing of 0.1 eV) relaxed 41 to 0.02 eV/Å on a shifted 3×3 k-mesh, and gave the listed sites' values on 6×6. The slab has a dipole correction. Its two ends are held, at the distance that PET-MAD's relaxation or else the clean cell gave, unless r²SCAN's stress across it was over 0.3 GPa and so reset that. HSE06, also in our DFT code, ran on the whole cell at r²SCAN's structures. Its value is its difference from r²SCAN on 3×3, added to r²SCAN's. Taking that on 2×2 instead moves the energies and shifts that are given by up to 0.02 eV. For the lower density, only each region's lowest site, and any undistorted rival of a distorted one, were relaxed again by r²SCAN in a wider cell, with spin where they had it and values on 3×3. The meshes leave a change of under about 0.03 eV between the densities unresolved. A site has spin only where a moment is given, but HSE06 also allows it on the others that have no wide gap. Nothing has spin–orbit coupling.", "check_against_measurements": "This method failed its check against measurements: at Si/SiO₂, r²SCAN missed six segregation energies from silicon's interior by 0.46 eV (root mean square), binding all five donors and acceptors 0.4 to 0.5 eV too weakly, and HSE06 did no better. Four energies that involve the oxide's interior put the dopant 2.5 to 4.6 eV too high there, and five potential steps missed measured changes in the band offset, mostly at unknown densities of dopant, by 1.06 eV, against 0.64 eV for guessing no change. No measurement tested the offsets themselves, which site is lowest, or any interface but SiO₂ on Si and on SiC.", "numerical_checks": "In 13 cases at insulators, r²SCAN single points in VASP came within 0.06 eV of our DFT code's for one segregation energy each and any shift, and a finer k-mesh moved those by up to 0.03 eV. A longer search found one lower site for that energy, of N by 0.18 eV, and a form of Se in Si that only a dense sheet can take.", "limits": "This is one ordered interface at 0 K, with one dopant atom in each cell. It has no steps, dislocations, vacancies, clusters or second phases, which can dominate a real sample, and nothing tests whether so much of the dopant would dissolve.", "interface": "Calculated figures here are r²SCAN's, unless another method is named. The slab has 30 Å of Si(001), at r²SCAN's lattice constant (a = 5.444 Å), under 14 Å of SiO₂. The oxide is one small network of SiO₄ tetrahedra, of about 2.2 g/cm³ on average, which stands in for the glass but repeats with the cell. The middle of its widest cage is about 3.2 Å from the nearest atom. No bond dangles, and hydrogen closes both outer faces. The cell has five Si atoms that bond both to O and to the semiconductor, with which they are counted. They lie over 3.6 Å of height, and of them one has one O neighbour, one has two O neighbours and three have three O neighbours. Three O atoms each bridge two of them. It is from 256 networks that were annealed by switching bonds under a model of springs. Of the denser ones with this bonding, the learned potential PET-MAD picked and annealed four of low energy, and r²SCAN's energies chose among those. It is metastable, as PET-MAD puts a network with another bonding at least 1 eV a cell lower. A real interface has many local structures, and this is only one. It was relaxed in r²SCAN with its top free, and its outer atoms at both ends are held from then on. Two dozen coolings of 3 ps with PET-MAD, which began at 700 to 1900 K, all returned to it.", "definitions": "The segregation energy is that of the cell with H on the lowest site found at the interface, less that with it on the lowest found in one side's interior, both as an interstitial. It is negative where the dopant prefers the interface, which reaches from about 3.1 Å under the boundary to 3.4 Å over it. The boundary is the height at which Si, below, meets SiO₂. The energies in sites count from that lowest site at the interface. Every cell is neutral and has one dopant, so in an interior too the dopants form a sheet. Its carriers can pass to the other side, 1 to 2 nm away, so that reference isn't a bulk crystal's at a set Fermi level. The shift, or potential step, is the rise that the dopant gives to the bands of SiO₂ against those of Si, from the electrostatic potential at each side's deep atoms. H was also tried in place of O or Si, with DFT only where the potential put that near the lowest. Sites that replace different atoms are compared at the chemical potentials that the crystals Si and SiO₂ set, which is the oxygen-poor limit, with silica or germania in the quartz form.", "warnings": ["Some of these results are doubtful; see the notes after them."], "dopant_density_in_1e14_per_cm2": 1.69, "segregation_energy_eV": {"from the interior of Si": {"r2SCAN": -0.71, "HSE06": -0.71}, "from the interior of SiO₂": {"r2SCAN": null, "HSE06": null}}, "potential_step_eV": {"r2SCAN": 0.0, "HSE06": 0.01}, "lowest_site_at_the_interface": {"relaxed_in": "r2SCAN", "place": "the interface", "sort": "as an interstitial", "height_over_the_boundary_A": -2.4, "neighbours": "1 Si at 1.49 Å", "largest_move_of_another_atom_A": 1.1, "moment_muB": {"r2SCAN": 1.0}}, "partition_energy_eV": {"inside SiO₂ less inside Si": {"r2SCAN": null, "HSE06": null}}, "at_a_lower_density_in_r2SCAN": {"dopant_density_in_1e14_per_cm2": 0.84, "segregation_energy_eV": {"from the interior of Si": -0.69, "from the interior of SiO₂": null}, "potential_step_eV": -0.01, "neighbours_at_the_interface": "1 Si at 1.48 Å"}, "over_all_sorts_of_site_in_r2SCAN": {"lowest_sort": {"at the interface": "in place of O", "inside Si": "as an interstitial"}, "segregation_energy_eV": {"from the interior of Si": -0.84}, "potential_step_eV": -0.26}, "sites": [{"relaxed_in": "r2SCAN", "place": "the interior of Si", "sort": "as an interstitial", "height_over_the_boundary_A": -15.3, "neighbours": "2 Si at 1.61 Å", "counts_as_the_interface": false, "energy_eV": {"r2SCAN": 0.71, "HSE06": 0.71}}, {"relaxed_in": "r2SCAN", "place": "the interior of Si", "sort": "as an interstitial", "height_over_the_boundary_A": -12.6, "neighbours": "2 Si at 1.61 Å", "counts_as_the_interface": false, "energy_eV": {"r2SCAN": 0.74}}, {"relaxed_in": "r2SCAN", "place": "the interface", "sort": "as an interstitial", "height_over_the_boundary_A": -2.7, "neighbours": "2 Si at 1.65 to 1.76 Å", "counts_as_the_interface": true, "energy_eV": {"r2SCAN": 0.11}, "potential_step_eV": {"r2SCAN": -0.18}}, {"relaxed_in": "r2SCAN", "place": "the interface", "sort": "as an interstitial", "height_over_the_boundary_A": -2.4, "neighbours": "1 Si at 1.49 Å", "largest_move_of_another_atom_A": 1.1, "moment_muB": {"r2SCAN": 1.0}, "counts_as_the_interface": true, "energy_eV": {"r2SCAN": 0.0, "HSE06": 0.0}, "potential_step_eV": {"r2SCAN": 0.0, "HSE06": 0.01}}, {"relaxed_in": "r2SCAN", "place": "the interface", "sort": "as an interstitial", "height_over_the_boundary_A": -1.4, "neighbours": "1 Si at 1.48 Å", "moment_muB": {"r2SCAN": 1.0}, "counts_as_the_interface": true, "energy_eV": {"r2SCAN": 0.09, "HSE06": 0.05}, "potential_step_eV": {"r2SCAN": -0.09, "HSE06": -0.09}}, {"relaxed_in": "r2SCAN", "place": "the interface", "sort": "in place of O", "height_over_the_boundary_A": -0.7, "neighbours": "1 Si at 1.52 Å", "replaces_atom": 125, "moment_muB": {"r2SCAN": 1.0}, "counts_as_the_interface": true, "energy_eV": {"r2SCAN": -0.13, "HSE06": -0.19}, "potential_step_eV": {"r2SCAN": -0.26, "HSE06": -0.26}}, {"relaxed_in": "r2SCAN", "place": "the interface", "sort": "in place of O", "height_over_the_boundary_A": -0.2, "neighbours": "1 Si at 1.49 Å", "replaces_atom": 123, "moved_off_that_site_A": 0.8, "largest_move_of_another_atom_A": 0.7, "moment_muB": {"r2SCAN": 1.0}, "counts_as_the_interface": true, "energy_eV": {"r2SCAN": 0.0}, "potential_step_eV": {"r2SCAN": -0.16}}, {"relaxed_in": "r2SCAN", "place": "the interface", "sort": "as an interstitial", "height_over_the_boundary_A": 0.1, "neighbours": "1 Si at 1.47 Å", "largest_move_of_another_atom_A": 1.1, "moment_muB": {"r2SCAN": 1.0}, "counts_as_the_interface": true, "energy_eV": {"r2SCAN": 0.25}, "potential_step_eV": {"r2SCAN": -0.12}}, {"relaxed_in": "r2SCAN", "place": "the interior of SiO₂", "sort": "as an interstitial", "height_over_the_boundary_A": 6.6, "neighbours": "none within bonding distance", "moment_muB": {"r2SCAN": 1.0}, "counts_as_the_interface": false, "energy_eV": {"r2SCAN": 1.3, "HSE06": 1.18}}, {"relaxed_in": "r2SCAN", "place": "the interior of SiO₂", "sort": "as an interstitial", "height_over_the_boundary_A": 6.7, "neighbours": "none within bonding distance", "moment_muB": {"r2SCAN": 1.0}, "counts_as_the_interface": false, "energy_eV": {"r2SCAN": 1.3}}, {"relaxed_in": "r2SCAN", "place": "the interior of SiO₂", "sort": "in place of O", "height_over_the_boundary_A": 7.7, "neighbours": "1 Si at 1.46 Å", "replaces_atom": 131, "moved_off_that_site_A": 0.9, "moment_muB": {"r2SCAN": 1.0}, "counts_as_the_interface": false, "energy_eV": {"r2SCAN": 1.13}}], "change_in_an_electrons_potential_energy": {"about": "In r²SCAN, with the dopant on that lowest site: the median over the other atoms in slices of 4 Å, against the deep atoms of Si.", "height_over_the_boundary_A": [-29, -26, -21, -17, -14, -11, -6, -2, 2, 6, 10, 13], "eV": [0.0, 0.0, 0.0, 0.0, 0.0, 0.0, 0.0, 0.0, 0.01, 0.0, 0.0, 0.0]}, "why_null": ["For r²SCAN's segregation energy from SiO₂, HSE06's segregation energy from SiO₂, r²SCAN's partition energy, HSE06's partition energy and the lower density's energy from SiO₂: such values for the interior of SiO₂ missed measurements by 2.5 eV or more, so the calculated energies in the oxide are given only in sites."], "structures": {"about": "Cartesian positions in Å, both relaxed in r²SCAN. The doped one has the lowest site at the interface, and began with the dopant displaced on a site that was already among the lowest. Atoms count from 1.", "cell": [[7.6995, 0.0, 0.0], [0.0, 7.6995, 0.0], [0.0, 0.0, 58.3176]], "boundary_z": 37.05, "held_atoms": [81, 82, 83, 84, 85, 86, 87, 88, 89, 90, 91, 92, 93, 94, 95, 96, 109, 110, 112, 116, 117, 118, 119, 129, 134, 142, 144, 146, 157], "clean": ["Si 6.149 6.860 42.701", "Si 4.092 1.132 38.135", "Si 6.162 5.163 36.612", "Si 3.334 7.325 49.891", "Si 5.597 1.991 34.563", "Si 5.263 5.739 34.473", "Si 1.833 2.012 34.747", "Si 2.822 5.720 34.547", "Si 5.727 3.859 33.147", "Si 5.732 0.011 33.292", "Si 1.974 0.002 33.460", "Si 2.034 3.858 33.271", "Si 3.842 3.799 31.778", "Si 3.814 0.033 31.926", "Si 0.045 7.668 32.045", "Si 0.057 3.883 31.957", "Si 3.849 1.878 30.475", "Si 3.818 5.799 30.550", "Si 0.047 1.904 30.647", "Si 0.009 5.797 30.594", "Si 5.833 1.898 29.226", "Si 5.777 5.790 29.229", "Si 1.901 1.903 29.181", "Si 1.905 5.791 29.191", "Si 5.793 3.845 27.881", "Si 5.802 7.693 27.841", "Si 1.910 7.694 27.813", "Si 1.913 3.849 27.850", "Si 3.860 3.843 26.513", "Si 3.862 7.701 26.491", "Si 7.698 7.688 26.452", "Si 7.695 3.851 26.484", "Si 3.856 1.927 25.133", "Si 3.861 5.767 25.140", "Si 7.697 1.928 25.117", "Si 0.000 5.762 25.106", "Si 5.773 1.926 23.759", "Si 5.772 5.767 23.757", "Si 1.931 1.926 23.768", "Si 1.938 5.767 23.767", "Si 5.773 3.846 22.394", "Si 5.774 7.697 22.403", "Si 1.931 7.697 22.409", "Si 1.933 3.846 22.400", "Si 3.851 3.846 21.033", "Si 3.851 7.698 21.040", "Si 0.004 7.697 21.047", "Si 0.004 3.848 21.042", "Si 3.851 1.921 19.675", "Si 3.851 5.774 19.677", "Si 0.004 1.921 19.682", "Si 0.003 5.774 19.682", "Si 5.779 1.922 18.319", "Si 5.778 5.774 18.319", "Si 1.925 1.922 18.317", "Si 1.926 5.774 18.317", "Si 5.777 3.848 16.959", "Si 5.777 7.698 16.956", "Si 1.925 7.698 16.955", "Si 1.926 3.848 16.957", "Si 3.852 3.848 15.597", "Si 3.852 7.698 15.596", "Si 0.001 7.698 15.594", "Si 0.001 3.849 15.596", "Si 3.851 1.924 14.235", "Si 3.851 5.773 14.235", "Si 0.001 1.924 14.234", "Si 0.001 5.773 14.234", "Si 5.775 1.924 12.873", "Si 5.775 5.774 12.873", "Si 1.926 1.924 12.874", "Si 1.926 5.774 12.874", "Si 5.775 3.849 11.513", "Si 5.775 7.699 11.513", "Si 1.926 7.699 11.514", "Si 1.926 3.849 11.513", "Si 3.850 3.850 10.153", "Si 3.850 7.699 10.154", "Si 0.001 7.699 10.154", "Si 0.001 3.850 10.154", "Si 3.850 1.925 8.796", "Si 3.850 5.775 8.796", "Si 0.000 1.925 8.796", "Si 0.000 5.775 8.796", "Si 5.775 1.925 7.435", "Si 5.775 5.775 7.435", "Si 1.925 1.925 7.435", "Si 1.925 5.775 7.435", "H 5.775 0.771 6.500", "H 5.775 3.079 6.500", "H 5.775 6.929 6.500", "H 5.775 4.621 6.500", "H 1.925 3.079 6.500", "H 1.925 0.771 6.500", "H 1.925 4.621 6.500", "H 1.925 6.929 6.500", "Si 3.766 2.216 36.058", "Si 3.340 4.302 37.061", "Si 6.926 4.213 41.333", "Si 2.335 1.243 44.750", "Si 1.816 4.407 39.755", "Si 4.218 2.984 40.707", "Si 0.053 5.374 47.595", "Si 1.812 7.519 39.680", "Si 6.989 0.030 38.036", "Si 2.625 6.839 46.898", "Si 3.586 0.515 42.098", "Si 5.014 2.665 45.498", "Si 6.096 1.092 50.605", "Si 7.392 6.054 50.669", "Si 7.270 1.867 43.464", "Si 4.729 4.573 50.382", "Si 6.166 2.924 48.227", "Si 7.448 2.336 35.909", "Si 5.402 5.816 45.627", "H 2.227 0.059 50.742", "H 6.005 2.037 51.720", "H 0.841 5.575 51.435", "H 4.128 3.578 51.271", "O 7.110 0.464 42.672", "O 7.122 6.288 37.299", "O 4.747 7.099 41.891", "O 7.127 3.837 36.520", "O 4.017 6.370 46.234", "O 2.539 5.413 36.153", "O 2.925 7.490 48.341", "O 0.271 4.074 40.093", "O 3.469 2.308 45.194", "O 4.629 0.529 50.229", "O 2.953 0.335 43.561", "O 5.772 6.526 44.234", "O 4.810 4.898 37.526", "O 4.326 2.253 39.278", "O 7.079 7.593 51.063", "O 5.421 4.039 40.789", "O 7.002 5.681 42.003", "O 5.220 4.247 45.345", "O 2.773 3.683 40.831", "O 2.720 0.317 38.433", "O 5.402 0.180 38.307", "O 1.549 5.625 47.022", "O 6.104 5.133 51.039", "O 5.092 3.919 48.937", "O 7.682 6.012 49.077", "O 2.368 0.521 41.026", "O 3.662 5.763 50.172", "O 6.621 6.068 46.665", "O 4.331 1.952 41.946", "O 5.408 2.199 47.000", "O 0.238 0.073 39.360", "O 1.955 0.280 45.980", "O 6.022 1.935 44.482", "O 7.434 3.784 47.684", "O 2.292 3.975 38.267", "O 0.981 1.962 44.255", "O 2.066 5.969 39.906", "O 6.701 1.834 49.291", "O 7.509 1.254 37.124", "O 7.266 3.097 42.432"], "doped": ["Si 6.168 6.862 42.696", "Si 4.081 1.141 38.109", "Si 6.241 5.082 36.694", "Si 3.335 7.325 49.889", "Si 5.593 1.980 34.561", "Si 5.646 5.722 34.509", "Si 1.770 1.952 34.733", "Si 1.656 5.645 34.653", "Si 5.743 3.831 33.140", "Si 5.763 0.014 33.279", "Si 1.865 -0.030 33.425", "Si 1.884 3.786 33.249", "Si 3.792 3.829 31.856", "Si 3.785 -0.021 31.983", "Si 0.003 7.684 31.951", "Si -0.008 3.803 31.852", "Si 3.804 1.874 30.553", "Si 3.775 5.784 30.559", "Si -0.007 1.871 30.528", "Si -0.036 5.769 30.558", "Si 5.741 1.880 29.198", "Si 5.722 5.768 29.211", "Si 1.903 1.886 29.163", "Si 1.875 5.772 29.175", "Si 5.737 3.829 27.855", "Si 5.739 7.672 27.819", "Si 1.890 7.676 27.794", "Si 1.892 3.832 27.829", "Si 3.822 3.832 26.472", "Si 3.822 7.676 26.449", "Si 7.659 7.679 26.449", "Si 7.660 3.832 26.476", "Si 3.822 1.911 25.101", "Si 3.826 5.749 25.096", "Si 7.663 1.912 25.101", "Si -0.032 5.749 25.098", "Si 5.744 1.912 23.734", "Si 5.748 5.754 23.731", "Si 1.894 1.912 23.742", "Si 1.897 5.753 23.739", "Si 5.749 3.833 22.367", "Si 5.750 7.684 22.375", "Si 1.899 7.684 22.380", "Si 1.899 3.832 22.372", "Si 3.824 3.836 21.008", "Si 3.824 7.686 21.014", "Si -0.023 7.686 21.013", "Si -0.023 3.835 21.008", "Si 3.829 1.910 19.647", "Si 3.828 5.763 19.648", "Si -0.019 1.910 19.647", "Si -0.020 5.763 19.648", "Si 5.755 1.913 18.285", "Si 5.755 5.765 18.286", "Si 1.906 1.913 18.284", "Si 1.905 5.765 18.284", "Si 5.759 3.840 16.923", "Si 5.759 7.689 16.922", "Si 1.909 7.689 16.920", "Si 1.909 3.840 16.922", "Si 3.836 3.842 15.560", "Si 3.836 7.692 15.559", "Si -0.015 7.692 15.559", "Si -0.015 3.842 15.560", "Si 3.839 1.918 14.197", "Si 3.839 5.768 14.196", "Si -0.011 1.918 14.197", "Si -0.011 5.768 14.196", "Si 5.765 1.921 12.834", "Si 5.765 5.770 12.834", "Si 1.915 1.921 12.834", "Si 1.915 5.770 12.834", "Si 5.769 3.846 11.472", "Si 5.769 7.696 11.472", "Si 1.919 7.696 11.472", "Si 1.919 3.846 11.472", "Si 3.845 3.849 10.110", "Si 3.845 7.699 10.111", "Si -0.005 7.699 10.111", "Si -0.005 3.849 10.111", "Si 3.850 1.925 8.751", "Si 3.850 5.775 8.751", "Si 0.000 1.925 8.751", "Si 0.000 5.775 8.751", "Si 5.775 1.925 7.390", "Si 5.775 5.775 7.390", "Si 1.925 1.925 7.390", "Si 1.925 5.775 7.390", "H 5.775 0.771 6.456", "H 5.775 3.079 6.456", "H 5.775 6.929 6.456", "H 5.775 4.621 6.456", "H 1.925 3.079 6.456", "H 1.925 0.771 6.456", "H 1.925 4.621 6.456", "H 1.925 6.929 6.456", "Si 3.729 2.197 36.010", "Si 3.299 4.306 36.961", "Si 6.950 4.216 41.317", "Si 2.350 1.255 44.747", "Si 1.827 4.420 39.700", "Si 4.241 3.000 40.665", "Si 0.059 5.378 47.594", "Si 1.798 7.547 39.682", "Si 6.967 -0.036 38.097", "Si 2.634 6.842 46.893", "Si 3.608 0.530 42.089", "Si 5.026 2.671 45.494", "Si 6.096 1.092 50.605", "Si 7.392 6.054 50.669", "Si 7.284 1.873 43.459", "Si 4.729 4.573 50.382", "Si 6.171 2.926 48.227", "Si 7.428 2.250 35.945", "Si 5.413 5.821 45.622", "H 2.227 0.059 50.742", "H 6.005 2.037 51.720", "H 0.841 5.575 51.435", "H 4.128 3.578 51.271", "O 7.131 0.465 42.674", "O 7.139 6.149 37.537", "O 4.769 7.113 41.885", "O 7.122 3.696 36.688", "O 4.025 6.372 46.228", "O 2.461 5.411 36.076", "O 2.931 7.491 48.338", "O 0.295 4.069 40.081", "O 3.478 2.323 45.198", "O 4.629 0.529 50.229", "O 2.984 0.359 43.558", "O 5.785 6.525 44.227", "O 4.765 4.902 37.420", "O 4.361 2.268 39.236", "O 7.079 7.593 51.063", "O 5.449 4.048 40.759", "O 7.019 5.684 41.992", "O 5.237 4.252 45.344", "O 2.803 3.713 40.771", "O 2.686 0.375 38.432", "O 5.372 0.156 38.288", "O 1.554 5.630 47.020", "O 6.104 5.133 51.039", "O 5.094 3.919 48.937", "O 7.682 6.012 49.077", "O 2.377 0.510 41.034", "O 3.662 5.763 50.172", "O 6.630 6.075 46.663", "O 4.340 1.968 41.907", "O 5.421 2.200 46.996", "O 0.215 0.130 39.414", "O 1.968 0.284 45.971", "O 6.030 1.941 44.472", "O 7.439 3.788 47.685", "O 2.291 3.981 38.209", "O 0.994 1.970 44.251", "O 2.049 5.988 39.836", "O 6.701 1.834 49.291", "O 7.508 1.069 37.058", "O 7.277 3.099 42.421", "H 4.162 5.769 34.654"]}, "notes_on_the_results": {"warnings": ["At the interface r²SCAN puts H 0.13 eV lower in place of O, so the main values aren't those of its lowest site."]}, "run_times": ["r²SCAN relaxation in our DFT code, 56 runs (159 to 319 atoms): 99 to 2,165 s each on 16 vCPUs (AMD EPYC, Intel Xeon).", "search of the dopant's sites with the learned potential PET-MAD (159 atoms): 830 s on 16 vCPUs (AMD EPYC).", "r²SCAN single point in our DFT code, 24 runs (2 to 319 atoms): 4 to 335 s each on 16 vCPUs (AMD EPYC).", "r²SCAN single point in our DFT code, 10 runs (159 to 319 atoms): 230 to 319 s each on 32 vCPUs (AMD EPYC).", "HSE06 single point in our DFT code, 8 runs (2 to 160 atoms): 7 to 313 s each on 16 vCPUs (AMD EPYC).", "HSE06 single point in our DFT code, 6 runs (159 to 160 atoms): 184 to 519 s each on 32 vCPUs (AMD EPYC).", "run in our DFT code that needed a larger machine (160 atoms): 321 s on 16 vCPUs (AMD EPYC).", "r²SCAN relaxation in our DFT code, 2 runs (319 atoms): 373 to 735 s each on 32 vCPUs (AMD EPYC).", "r²SCAN band edges of a bulk crystal in our DFT code, 2 runs (2 atoms): 4 to 5 s each on 16 vCPUs (AMD EPYC).", "HSE06 band edges of a bulk crystal in our DFT code (2 atoms): 6 s on 16 vCPUs (AMD EPYC)."]}